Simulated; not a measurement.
{"reaction": "[As(C₂O₄)(OH)₄]⁻ + 2 e⁻ ⇌ [AsO₂(C₂O₄)]³⁻ + 2 H₂O", "what": "Reduction of As(V) with 1 × oxalate, at a net charge of −1, to As(III), with no proton", "ligand": {"name": "oxalate", "as_a_neutral_molecule": "C₂H₂O₄", "SMILES_without_its_movable_protons,_and_with_its_donors_numbered": "[O-:1]C(=[O:2])C([O-:3])=[O:4]"}, "about": "An equilibrium in water at 25 °C and infinite dilution, of the sort that decides what wet etches, cleans and polishes dissolve and keep in solution. A complex here has one central atom, and is given in its lowest form found, with whatever number of bound waters that has. Ions and ligands are crossed to fill series, so many of these species would really precipitate, polymerise or react further, or form too slowly to be seen, and none of that is considered.", "series": ["Reduction of M(V) with 1 × oxalate, at a net charge of −1, to M(III), with no proton", "Reduction of As(V) with 1 × L, at a net charge of −1, to As(III), with no proton", "Reduction of As(V) with n × oxalate, at a net charge of −1, to As(III), with no proton", "Reduction of As(V) with 1 × oxalate, at a net charge of q, to As(III), with no proton"], "method": {"solvent": "There are two models of the water, both inside a continuum. The fuller one gives each solute 12 explicit outer waters, beyond any that are bound to its centre. The other has no outer waters. The continuum has no hydrogen bonds, and hydrates small or highly charged ions too weakly, so without outer waters a reaction that neutralises charge is often too favourable by many powers of ten.", "structures": "The learned potential OrbMol-v2, with a cheap continuum and corrections from DFT, searched the number of bound waters, the donors, the protons' places, the shape and the conformation. The lowest forms were then relaxed in B3LYP-D4 by PySCF, in C-PCM water with SMD's radii, with def2-SVP on H to F, def2-TZVP on heavier atoms (less the main groups' f functions), and diffuse functions on N, chalcogens and halogens. They were ranked by their free energy in ωB97M-V, the main method, less 8 kJ/mol for each bound water, which is our estimate of its gain from outer waters. The lowest was given outer waters, as were any close second and any likely form with one or two more bound waters, which may last only among outer ones. The lowest of those was then taken, by that method and the potential's vibrations, or by DFT's own where those were in doubt. It's used in every method. The model with no outer waters uses the form from which that cluster was begun, which needn't be its own lowest. Except under its clusters, a species is described below as it is with no outer waters.", "outer_waters": "The learned potential searched about 250 arrangements of the outer waters on that form, and B3LYP-D4 relaxed the whole of the likeliest cluster in which the solute keeps its protons and ligands. Its vibrations are from one-sided differences of DFT's forces, less the potential's estimate of their anharmonic error. A solute X has the chemical potential of X(H₂O)₁₂, less that of (H₂O)₁₂ at a twelfth of the liquid's concentration. One minimum so stands for the liquid's many arrangements. Bound waters may come off as it relaxes, which leaves more than 12 outer ones, and those further ones are subtracted at water's own chemical potential. The solute's conformation isn't searched again among the waters, so it may keep an inner hydrogen bond that they would really open. A free ligand, or an ion with only water's ligands, usually has the mean of two or three independent searches. Any CCSD(T) value with outer waters is ωB97M-V's, plus what CCSD(T) changes in the reaction without them, in which each proton is for this counted as H₃O⁺ less H₂O. There is none if a species has another form among the waters.", "free_energies": "All methods share the terms for nuclear motion: a rigid rotor with B3LYP-D4's unscaled harmonic vibrations, from differences of its forces, with Grimme's free-rotor entropy for modes under about 100 cm⁻¹. Small imaginary wavenumbers, which waters' nearly free turns often give, count as real. The terms include the spin's multiplicity and the symmetry number, which for a complex and its clusters is that of its donors on the nearest ideal polyhedron, halved if it's chiral and its ligand isn't. A linear complex has the whole molecule's, if that is larger. Other forms, conformers and orbital degeneracy aren't counted. Solutes are at 1 mol/L, and water is the pure liquid.", "energies": "Final energies are single points by PySCF, in the def2-TZVPD basis with density fitting, in SMD's continuum of water at 25 °C, with SMD18's radii for Br and I and at least 2 Å for each metal. Elements past Kr have def2's scalar-relativistic core potentials, and there is no other relativity, no spin–orbit coupling and no counterpoise correction. The second continuum is C-PCM, with 1.2 times the van der Waals radii (1.32 Å for H, and at least 2.4 Å for metals) and no surface tensions. The values in a vacuum are on the same structures. There most ions with two or more negative charges don't bind their last electrons, which only the basis holds in.", "water": "With outer waters, a water molecule's chemical potential is the step from (H₂O)₁₂ to (H₂O)₁₃, by the means of about 16 searches of each. Without them, it's that of one molecule in the continuum, at 55.34 mol/L.", "protons": "With outer waters, the proton's chemical potential is calculated, as the step from (H₂O)₁₂ to H⁺(H₂O)₁₂. Without them it isn't calculated: its hydration free energy is −1112.5 kJ/mol, which Tissandier and colleagues derived from measurements (as given by Kelly, Cramer and Truhlar, J. Phys. Chem. B 111, 408).", "electrons": "The electron is at the standard hydrogen electrode, with H₂ gas at 1 bar calculated in the same method.", "properties": "Charges, spins and Wiberg's bond orders are of ωB97M-V's orbitals in SMD, in intrinsic atomic orbitals that are built on the free atoms' Hartree–Fock orbitals. The frontier levels are that calculation's too, where the lowest empty one is often a diffuse state, and the dipole is about the centre of mass.", "tests": "Of 464 species that were searched again with twice the starts, 13 came out over 14 kJ/mol lower with outer waters, which is 2.5 powers of ten in a constant, and 13 as much higher. The largest fall was 25 kJ/mol. Of 925 searches of outer waters on ions that had several, 1 ended over 25 kJ/mol above their middle one, or the lower of two. Such a stray is left out, but wouldn't be noticed in a complex with a ligand, which nearly always has only one. In 189 reactions with no outer waters, ωB97M-V/def2-QZVPPD was 2.9 kJ/mol from the main method on average (4.2% of their free energies' mean size). In 189 reactions with no outer waters, ωB97M-V by Psi4 was 0.9 kJ/mol from the main method on average (1.3% of their free energies' mean size).", "runs": "The runs below include those on rival forms, whose warnings needn't apply to the forms that are used."}, "results": [{"model": "with 12 outer waters", "equation": "[As(C₂O₄)(OH)₄]⁻ + 2 e⁻ ⇌ [AsO₂(C₂O₄)]³⁻ + 2 H₂O", "known_error": "Against 76 potentials that were measured, or follow from measured constants, ωB97M-V's values with 12 outer waters were 0.20 V off on average (34% of their mean size), with a mean error of +0.12. The other methods' average misses were: PBE0-D3(BJ) 0.19, r²SCAN-D4 0.31, CCSD(T) 0.08 (on 12). Between like-charged cases that differ only in the ion or the ligand, the 104 changes were off by 35% of their measured mean size, and 96% of the 83 of 0.2 V or more had the right sign. Within one oxidation state, the 46 changes were off by 14% of their measured mean size, and 100% of the 35 of 0.2 V or more had the right sign. The check of ωB97M-V, whose marks were 0.3 V, 50% and 85%, was passed. For the 4 with this ion, the mean error was −0.14. Too few have this case's charges or this ligand to give an error for those.", "scatter": "Independent searches of one solute's outer waters scatter by about 6 kJ/mol, which here is a standard deviation of about 0.04 in the value.", "standard potential against the hydrogen electrode, in V": {"ωB97M-V": -0.18, "PBE0-D3(BJ)": -0.07, "r²SCAN-D4": -0.19}, "agreement": "The 3 methods agree in sign, and span 0.12, or 67% of ωB97M-V's value. They share the structures and the model of the water, whose errors aren't in that spread."}, {"model": "with no outer waters", "equation": "[As(C₂O₄)(OH)₄]⁻ + 2 e⁻ ⇌ [AsO₂(C₂O₄)]³⁻ + 2 H₂O", "known_error": "Against 76 potentials that were measured, or follow from measured constants, ωB97M-V's values with no outer waters were 0.47 V off on average (83% of their mean size), with a mean error of +0.43. The other methods' average misses were: PBE0-D3(BJ) 0.36, r²SCAN-D4 0.27, LC-ωPBE-D3(BJ) 0.44, CCSD(T) 0.29 (on 12). Between like-charged cases that differ only in the ion or the ligand, the 104 changes were off by 29% of their measured mean size, and 99% of the 83 of 0.2 V or more had the right sign. Within one oxidation state, the 46 changes were off by 18% of their measured mean size, and 100% of the 35 of 0.2 V or more had the right sign. The check of ωB97M-V, whose marks were 0.3 V, 50% and 85%, was missed. For the 4 with this ion, the mean error was −0.11. Too few have this case's charges or this ligand to give an error for those.", "standard potential against the hydrogen electrode, in V": {"ωB97M-V": -0.36, "PBE0-D3(BJ)": -0.49, "r²SCAN-D4": -0.54, "LC-ωPBE-D3(BJ)": -0.59}, "agreement": "The 4 methods agree in sign, and span 0.23, or 64% of ωB97M-V's value. They share the structures and the model of the water, whose errors aren't in that spread.", "in_another_continuum": {"ωB97M-V in C-PCM": -0.66}}], "free_energy's_parts_kJ_per_mol, with H₂ as the reductant": {"ωB97M-V energy in a vacuum": 3949.9, "ωB97M-V SMD solvation": -1537.5, "the protons' cited hydration": -2225.1, "B3LYP-D4 nuclear motion, with spin and symmetry": -118.6, "total with no outer waters": 68.7, "ωB97M-V change to the model with outer waters": -33.8, "total with 12 outer waters": 34.9}, "species": [{"species": "[As(C₂O₄)(OH)₄]⁻", "spin": "singlet", "coordination_number": 6, "shape": "octahedral", "opposite_each_other": ["OH and OH", "OH and carboxyl O of C₂O₄", "OH and carboxyl O of C₂O₄"], "bonds_to_the_centre": [{"donor": "carboxyl O of C₂O₄", "B3LYP-D4_lengths_Å": [1.966, 1.967], "ωB97M-V_bond_orders": [0.43, 0.43]}, {"donor": "OH", "B3LYP-D4_lengths_Å": [1.8, 1.801, 1.816, 1.816], "ωB97M-V_bond_orders": [0.68, 0.68, 0.67, 0.67]}], "ωB97M-V_charges_e": {"As": 2.11, "C₂O₄": -1.28, "OH, on average": -0.46}, "most_positive_proton": {"on": "O", "ωB97M-V_charge_e": 0.412, "B3LYP-D4_bond_length_Å": 0.971}, "ωB97M-V_levels_eV": {"highest filled": -10.352, "lowest empty": 0.595}, "ωB97M-V_dipole_D": 10.51, "ωB97M-V_SMD_solvation_energy_kJ_per_mol": -265.9, "B3LYP-D4_zero_point_energy_kJ_per_mol": 216.1, "symmetry_number": 2, "searched": {"relaxations by the learned potential": 220, "constitutions ranked by DFT": 20, "forms that DFT began to relax": 9}, "B3LYP-D4_harmonic_wavenumbers_cm⁻¹": "68 80 141 174 177 220 246 252 263 285 293 301 310 316 340 344 360 482 553 581 608 622 630 632 795 846 909 1000 1018 1031 1036 1283 1372 1735 1754 3764 3765 3768 3770", "B3LYP-D4_atoms_Å": "As 0.000 0.000 0.000; O -1.654 -0.731 0.773; C -1.605 -1.040 2.032; O -2.532 -1.497 2.680; C -0.216 -0.772 2.674; O 0.644 -0.276 1.838; O 0.005 -1.016 3.848; O -0.465 1.652 0.592; O 0.383 -1.732 -0.387; O 1.665 0.490 -0.478; O -0.880 0.290 -1.544; H -1.039 2.065 -0.075; H 1.318 -1.787 -0.648; H 1.760 1.448 -0.350; H -0.817 -0.507 -2.096", "its_clusters_with_outer_waters": [{"hydrogen_bonds_given_to_the_outer_waters": 3, "hydrogen_bonds_taken_from_them": 6, "ωB97M-V_charge_on_them_e": -0.1, "B3LYP-D4_bonds_to_the_centre_Å": {"carboxyl O of C₂O₄": [1.946, 1.98], "OH": [1.784, 1.805, 1.806, 1.832]}, "ωB97M-V_chemical_potential_less_that_with_no_outer_waters_kJ_per_mol": 1.8}], "the_first_cluster's_B3LYP-D4_atoms_Å": "As 0.000 0.000 0.000; O -1.083 -0.479 1.587; C -0.560 -0.163 2.730; O -1.101 -0.289 3.817; C 0.881 0.401 2.600; O 1.296 0.459 1.376; O 1.541 0.744 3.570; O -0.584 1.714 0.278; O 0.618 -1.695 0.033; O 1.213 0.490 -1.246; O -1.402 -0.391 -1.031; H -1.285 1.942 -0.353; H 1.596 -1.727 -0.138; H 0.953 1.325 -1.724; H -1.153 -1.088 -1.707; O -1.901 1.579 -2.975; H -1.044 2.061 -2.935; H -1.812 0.904 -2.267; O 1.102 3.686 1.165; H 0.538 2.941 0.849; H 1.959 3.271 1.432; O -1.798 -0.331 -4.941; H -1.824 0.437 -4.314; H -1.136 -0.092 -5.606; O 1.233 4.898 -1.265; H 1.259 4.521 -0.347; H 2.131 5.222 -1.433; O 3.776 0.852 -0.261; H 4.334 1.207 -0.970; H 2.862 0.829 -0.633; O 3.461 2.476 2.011; H 3.019 1.882 2.646; H 3.638 1.904 1.228; O -0.084 4.124 3.635; H 0.330 4.019 2.746; H -0.508 4.994 3.608; O 0.649 2.684 -2.703; H 1.191 2.685 -3.506; H 0.876 3.524 -2.220; O -0.795 -2.088 -3.032; H 0.181 -1.989 -3.093; H -1.142 -1.536 -3.772; O 0.708 -3.047 2.462; H 0.647 -2.564 1.607; H 1.546 -3.530 2.406; O 3.301 -1.959 -0.531; H 3.644 -1.055 -0.366; H 3.083 -1.951 -1.486; O 1.954 -1.485 -2.975; H 2.333 -1.122 -3.789; H 1.700 -0.702 -2.426"}, {"species": "[AsO₂(C₂O₄)]³⁻", "spin": "singlet", "coordination_number": 3, "shape": "trigonal pyramidal", "bonds_to_the_centre": [{"donor": "carboxyl O of C₂O₄", "B3LYP-D4_lengths_Å": [2.308], "ωB97M-V_bond_orders": [0.26]}, {"donor": "O", "B3LYP-D4_lengths_Å": [1.71, 1.71], "ωB97M-V_bond_orders": [1.13, 1.12]}], "ωB97M-V_charges_e": {"As": 1.16, "C₂O₄": -1.8, "O, on average": -1.18}, "ωB97M-V_levels_eV": {"highest filled": -8.103, "lowest empty": 1.256}, "ωB97M-V_dipole_D": 9.01, "ωB97M-V_SMD_solvation_energy_kJ_per_mol": -1741.8, "B3LYP-D4_zero_point_energy_kJ_per_mol": 76.5, "symmetry_number": 1, "searched": {"relaxations by the learned potential": 220, "constitutions ranked by DFT": 12, "forms that DFT began to relax": 9}, "B3LYP-D4_harmonic_wavenumbers_cm⁻¹": "28 33 49 80 83 172 211 280 296 335 432 726 745 783 828 834 907 1322 1487 1573 1583", "B3LYP-D4_atoms_Å": "As 0.000 0.000 0.000; O 5.057 -1.196 0.675; C 4.101 -1.495 1.438; O 4.095 -2.389 2.325; C 2.806 -0.671 1.280; O 1.969 -1.126 0.429; O 2.666 0.358 1.974; O 0.695 1.145 -1.062; O -0.579 -1.266 -0.992", "its_clusters_with_outer_waters": [{"hydrogen_bonds_given_to_the_outer_waters": 0, "hydrogen_bonds_taken_from_them": 11, "ωB97M-V_charge_on_them_e": -0.94, "B3LYP-D4_bonds_to_the_centre_Å": {"carboxyl O of C₂O₄": [2.113], "O": [1.727, 1.734]}, "ωB97M-V_chemical_potential_less_that_with_no_outer_waters_kJ_per_mol": -64.2}], "the_first_cluster's_B3LYP-D4_atoms_Å": "As 0.000 0.000 0.000; O 4.425 -0.876 2.715; C 3.296 -1.394 2.574; O 2.978 -2.584 2.867; C 2.172 -0.503 1.996; O 1.649 -0.952 0.917; O 1.871 0.542 2.591; O 0.955 0.825 -1.189; O -0.455 -1.461 -0.801; O 1.026 3.421 -0.850; H 0.158 3.772 -1.095; H 0.965 2.426 -1.016; O 3.480 4.558 2.744; H 3.121 5.366 3.138; H 2.683 4.057 2.433; O 1.218 -0.037 -3.665; H 1.135 0.320 -2.727; H 1.748 0.612 -4.150; O 4.865 -4.134 4.142; H 4.218 -3.546 3.683; H 5.723 -3.711 3.991; O 1.285 3.163 1.885; H 1.180 3.270 0.908; H 1.431 2.203 2.031; O 1.516 -2.567 -2.290; H 1.635 -1.836 -2.925; H 0.801 -2.210 -1.695; O 3.686 0.907 -1.170; H 4.015 1.115 -0.270; H 2.701 0.857 -1.094; O -2.338 -2.938 0.347; H -3.099 -2.868 -0.247; H -1.631 -2.366 -0.078; O 4.794 1.492 1.371; H 4.705 0.660 1.900; H 5.748 1.618 1.263; O -1.469 -0.956 -3.286; H -0.657 -0.592 -3.688; H -1.170 -1.151 -2.360; O 0.314 -3.354 2.828; H 1.261 -3.084 2.847; H 0.232 -4.002 3.543; O 3.287 -4.544 0.837; H 3.947 -5.139 1.220; H 3.168 -3.850 1.518"}], "run_times": ["a search by a learned potential (OrbMol-v2, with a cheap continuum), with single points and forces by B3LYP-D4 in C-PCM water in PySCF, 2 runs (15 to 18 atoms): 242 to 263 s each on 16 vCPUs (AMD EPYC).", "relaxation of the likeliest forms by B3LYP-D4 in C-PCM water, in PySCF, 2 runs (12 to 18 atoms): 226 to 412 s each on 8 vCPUs (AMD EPYC).", "a search by a learned potential (OrbMol-v2, with a cheap continuum), with single points by B3LYP-D4 in C-PCM water in PySCF (3 atoms): 18 s on 8 vCPUs (AMD EPYC).", "relaxation of the likeliest forms by B3LYP-D4 in C-PCM water, in PySCF (3 atoms): 17 s on 4 vCPUs (AMD EPYC).", "vibrations by B3LYP-D4 in C-PCM water, in PySCF, 3 runs (2 to 9 atoms): 5 to 241 s each on 4 vCPUs (AMD EPYC, Intel Xeon).", "def2-TZVPD single points in PySCF, in four functionals in SMD water, and in ωB97M-V also in C-PCM and a vacuum, 6 runs (2 to 15 atoms): 5 to 596 s each on 4 vCPUs (AMD EPYC, Intel Xeon).", "vibrations by B3LYP-D4 in C-PCM water, in PySCF (15 atoms): 280 s on 16 vCPUs (Intel Xeon).", "a search of outer waters by a learned potential (OrbMol-v2, with a cheap continuum), 2 runs (45 to 51 atoms): 945 to 1,092 s each on 32 vCPUs (AMD EPYC).", "relaxation with outer waters by B3LYP-D4 in C-PCM water, in PySCF, 2 runs (45 to 51 atoms): 1,052 to 1,875 s each on 16 vCPUs (AMD EPYC, Intel Xeon).", "vibrations with outer waters by B3LYP-D4 in C-PCM water, in PySCF, 4 runs (45 to 51 atoms): 1,586 to 2,569 s each on 32 vCPUs (AMD EPYC, Intel Xeon).", "def2-TZVPD single points in PySCF, in three functionals in SMD water (51 atoms): 584 s on 32 vCPUs (AMD EPYC).", "a search for forms with more bound waters by a learned potential (OrbMol-v2, with a cheap continuum), with single points by B3LYP-D4 in C-PCM water in PySCF (12 atoms): 32 s on 8 vCPUs (Intel Xeon).", "def2-TZVPD single points in PySCF, in three functionals in SMD water (45 atoms): 1,047 s on 16 vCPUs (AMD EPYC).", "relaxation by B3LYP-D4 in C-PCM water, in PySCF (2 atoms): 17 s on 4 vCPUs (AMD EPYC)."]}